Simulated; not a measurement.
{"material": "amorphous Sb₆Te₇₀Se₂₄", "family": "selector and phase-change alloys", "design": {"base": "Te", "second": "Se", "second_percent": 24, "third": "Sb", "third_percent": 6, "fourth": null, "fourth_percent": 0}, "nominal_atomic_percent": {"Sb": 6.0, "Se": 24.0, "Te": 70.0}, "method": "One cell of this glass. A learned potential (a NEP) made a melt of about 100 atoms at 1400 K. The DFT code then cooled it on r²SCAN+rVV10's own forces, from 1200 to 300 K at 14 K/ps under 0.3 GPa, at Γ, with large-core PAW datasets, a cutoff of 300 eV, a smearing of 0.15 eV, steps of 10 fs and a loose convergence of the electrons. It then relaxed the atoms and the volume at 0 K, with its usual datasets. One cell's values scatter about the glass's. The load was chosen to bring six trial glasses near their measured densities when a learned potential cooled them. So fast a quench leaves more disorder than a real glass has, and the composition may really crystallise or unmix. The DFT code calculated the cells in r²SCAN+rVV10 at Γ, without spin. A cell counts as relaxed if no force is over 0.15 eV/Å. A learned potential proposes how the ions follow a strain or a field, and directions in which it slides are pinned. That can leave one cell's modulus a fifth too high. The moduli are Voigt's averages, an upper bound. Neighbours are counted within 0.4 Å of the sum of their covalent radii but not across four-membered rings, and their means are over the atoms. The mean bond length averages each kind of bond's median. The formation energy is from the elements' crystals, in the same build and at the same cutoff but on their own k-meshes, with no correction. The electrons' responses are plain r²SCAN's. ε∞ and the Born charges are by perturbation theory, on a shifted 2×2×2 mesh. The spectrum is the DFT code's, of independent electrons on a 2×2×2 mesh, with the empty bands raised by HSE06's shift. Tauc's line is fitted where α is 100,000 to 400,000 per cm. The index is at 1550 nm, from that spectrum alone. The index leaves out the defects' absorption, below the Tauc gap or under 0.25 eV in r²SCAN. From that cut up to the foot of the range of Tauc's fit, or to 0.2 eV above the cut if that is higher, ε₂ is capped by a curve of Tauc's form, (1 − cut/E)², which is scaled to meet the spectrum there, so that ε₂ falls to zero with no step. That shape is a choice. The cut, and the share of ε₂ that the cap keeps, are the whole glass's. A nearly gapless cell's index can be a fifth from the others'. In plain r²SCAN this cell's gap is 0.47 eV at Γ, but 0.17 eV on the spectrum's mesh, so a gap at Γ overstates its band gap.", "check_against_measurements": "None of these values has been checked against measurements.", "atoms_in_the_cell": {"Sb": 6, "Se": 24, "Te": 70}, "density_g_per_cm3": 5.42, "youngs_modulus_gpa": null, "mean_coordination": 2.24, "mean_bond_length_angstrom": 2.74, "formation_energy_ev_per_atom": 0.074, "refractive_index": 4.32, "tauc_gap_ev": 0.785, "bulk_modulus_gpa": null, "shear_modulus_gpa": null, "hse06_gap_between_levels_at_gamma_ev": 0.661, "failures": ["It gave no response to a field. Its gap in r²SCAN is under 0.25 eV, at Γ or on a 2×2×2 mesh, which is too narrow for a response to a field."], "structure_relaxed_by_dft": {"cubic_cell_side_angstrom": 15.242, "positions_angstrom": {"Sb": [[9.007, 6.485, 9.886], [13.671, 10.374, 15.107], [0.778, 3.601, 0.519], [13.307, 9.481, 7.456], [1.545, 0.889, 13.327], [6.143, 13.222, 7.583]], "Se": [[0.405, 1.081, 0.526], [4.331, 12.44, 12.851], [11.51, 4.81, 7.913], [1.764, 3.476, 13.309], [15.169, 2.651, 8.007], [11.986, 9.637, 3.573], [9.107, 13.158, 10.104], [13.229, 10.203, 9.965], [11.258, 4.555, 1.166], [6.066, 13.68, 10.133], [0.657, 7.961, 12.377], [5.426, 9.226, 4.766], [12.952, 5.833, 13.513], [6.485, 12.405, 3.811], [4.001, 0.462, 14.187], [4.917, 10.922, 7.7], [11.755, 0.301, 0.126], [12.609, 4.083, 4.838], [3.123, 4.206, 10.085], [4.049, 14.616, 6.897], [1.344, 10.901, 14.335], [0.302, 8.249, 7.77], [3.086, 3.715, 1.86], [3.043, 7.296, 1.825]], "Te": [[12.535, 13.498, 8.283], [14.034, 6.182, 4.926], [9.895, 13.923, 0.429], [13.955, 11.131, 2.667], [13.13, 3.247, 13.479], [9.662, 14.073, 5.917], [12.611, 15.206, 12.208], [8.187, 14.912, 13.554], [2.695, 12.829, 0.128], [3.545, 13.637, 10.743], [10.821, 10.031, 15.118], [9.068, 4.527, 2.62], [6.203, 13.587, 1.567], [4.376, 6.986, 11.063], [8.991, 11.953, 4.271], [3.151, 11.312, 3.704], [2.607, 6.741, 13.481], [6.008, 7.99, 2.571], [9.362, 1.214, 8.627], [6.853, 8.214, 9.245], [8.645, 0.422, 2.468], [2.652, 4.804, 7.684], [1.13, 8.986, 2.467], [8.662, 8.781, 2.557], [6.396, 5.967, 6.714], [9.325, 3.47, 7.01], [14.66, 3.239, 11.128], [6.12, 4.378, 4.355], [2.432, 11.526, 7.907], [10.942, 0.497, 4.12], [12.815, 1.842, 7.752], [12.265, 7.19, 2.638], [14.616, 0.624, 4.343], [7.542, 1.708, 10.819], [7.422, 8.823, 13.324], [9.559, 6.728, 4.238], [5.06, 2.399, 12.866], [1.798, 1.732, 5.079], [14.334, 12.121, 6.743], [13.776, 13.362, 14.217], [0.209, 12.122, 12.298], [9.994, 11.078, 8.958], [12.984, 7.901, 11.062], [1.322, 13.125, 2.584], [10.206, 8.168, 11.916], [6.928, 1.975, 5.483], [10.858, 12.095, 13.262], [14.508, 7.582, 0.879], [12.063, 2.44, 10.412], [6.949, 11.172, 0.019], [1.63, 9.928, 5.696], [3.386, 1.411, 2.872], [4.45, 9.836, 11.954], [4.143, 7.466, 6.161], [8.008, 12.04, 12.671], [5.142, 1.557, 7.626], [15.116, 5.374, 7.696], [6.315, 3.145, 0.193], [9.153, 3.478, 12.331], [6.996, 6.254, 14.591], [13.449, 2.642, 2.872], [14.381, 14.347, 10.222], [8.147, 9.922, 7.309], [10.484, 6.102, 14.252], [3.907, 8.665, 14.974], [1.955, 9.551, 10.562], [8.881, 2.234, 14.937], [6.562, 5.321, 12.024], [3.176, 1.493, 10.453], [10.577, 7.244, 7.686]]}}, "notes_on_the_results": {"why_null": "Values of youngs_modulus_gpa, bulk_modulus_gpa and shear_modulus_gpa that aren't known to be sound are left out."}, "run_times": ["melt and quench on a learned NEP in LAMMPS, and an anneal on PET-MAD-S 1.6, of which only 4 hot melts are used here, 6 runs (100 atoms): 796 to 943 s each on 4 vCPUs (AMD EPYC, Intel Xeon).", "r²SCAN+rVV10 dynamics in the DFT code, for one of a quench's four stages, 16 runs (100 atoms): 182 to 302 s each on one H100.", "r²SCAN+rVV10 relaxation, 4 runs (100 atoms): 689 to 1,919 s each on 8 vCPUs (Intel Xeon).", "r²SCAN optical spectrum and HSE06 levels in the DFT code, 4 runs (100 atoms): 144 to 471 s each on 16 vCPUs (AMD EPYC, Intel Xeon).", "r²SCAN+rVV10 elastic constants in the DFT code, with the ions' moves proposed by the learned potential PET-MAD-S 1.6, 4 runs (100 atoms): 221 to 1,016 s each on 16 vCPUs (AMD EPYC, Intel Xeon).", "r²SCAN response to a field in the DFT code, 3 runs (100 atoms): 25 to 36 s each on one H100.", "r²SCAN+rVV10 force constants in the DFT code, along moves proposed by the learned potential PET-MAD-S 1.6, 3 runs (100 atoms): 164 to 197 s each on 16 vCPUs (AMD EPYC)."]}